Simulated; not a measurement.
{"formula": "MnSn2F6", "space_group": "C2/c", "property": "effective masses", "method": {"name": "r²SCAN+U without spin–orbit coupling or phonons, as the bare bands' conductivity masses, averaged over each edge's carriers at 300 K", "program": "The DFT code and BoltzTraP2 26.3.1", "known_error": "We have no test on magnets, whose masses depend strongly on the functional and the U."}, "notes": ["A carrier's mass is the harmonic mean over directions.", "The distance to the next band is the least at one k-point, among the states within 0.1 eV of the edge.", "A density-of-states mass is that of one band with both spins which would hold as many carriers.", "The moments are held in their order, which a real crystal may have lost at 300 K. Another order, even of nearly the same energy, can halve or double a heavy mass.", "These masses can depend strongly on the U, and with the same U two codes differed by a quarter in one of our tests. Real carriers in such a crystal may hop as small polarons, which are left out.", "Coordinates of k are in the reciprocal axes of the conventional cell.", "The remaining notes are on the crystal's structure and ground state.", "In our tests on five chlorides and bromides, the gap in r²SCAN with a U was up to 1.5 eV too narrow. We have tested no fluoride, whose gap may be several eV too narrow.", "r²SCAN+U can choose the wrong magnetic order, or give one to a crystal that really has none."], "caution": "The crystal's structure or ground state is in some doubt; see the notes after the results.", "structure": {"cell": {"a": 10.509, "b": 11.759, "c": 5.676, "beta": 112.1}, "sites": [["Mn", "4e", 0, 0.0775, 0.25], ["Sn", "8f", 0.1916, 0.3747, 0.2275], ["F", "8f", 0.1363, 0.0017, 0.1015], ["F", "8f", 0.1315, 0.2038, 0.4492], ["F", "8f", 0.1266, 0.4468, 0.488]], "relaxed_in": "r²SCAN+U (U = 1.7 eV on Mn)", "starting_structure": "a calculated one from the Alexandria database"}, "values": {"electron_mass_mₑ": 0.85, "electron_masses_by_direction_mₑ": {"at 12° from the normal to the bc plane": 0.73, "at 12° from c": 0.89, "along b": 0.95}, "electron_density_of_states_mass_mₑ": 0.53, "effective_density_of_conduction_states_at_300_K_per_cm3": 9.7e+18, "conduction_bottom_at": "zone-boundary point k = (0, 1, 0)", "distance_to_the_next_conduction_band_of_its_spin_eV": 1.37, "distance_to_the_conduction_bottom_of_the_other_spin_eV": 0.17, "hole_mass_mₑ": 1.8, "hole_masses_by_direction_mₑ": {"along b": 0.94, "at 2° from c": 2.1, "at 2° from the normal to the bc plane": 9.4}, "hole_density_of_states_mass_mₑ": 1.5, "effective_density_of_valence_states_at_300_K_per_cm3": 4.8e+19, "valence_top_at": "Γ", "distance_to_the_next_valence_band_of_its_spin_eV": 0.08, "distance_to_the_valence_top_of_the_other_spin_eV": 0.1}, "ground_state": {"method": "r²SCAN+U", "program": "dft", "energy_above_hull_meV_per_atom": 44, "magnetic_order": "ferromagnetic", "kind_of_order_is_decided_in_this_method": false}, "notes_on_the_results": {"notes": ["The remaining notes are on the crystal's structure and ground state.", "The magnetic order is undecided, since the lowest states are too close to rank with confidence.", "The gap depends on the order: in r²SCAN+U and on the same k-points, another state, with opposed spins and no net moment, has a gap that is 0.13 eV wider."]}, "run_times": {"this_property": ["r²SCAN+U single point with band energies, 5 runs (18 atoms, 120 k-points, spin-polarised): from 24 s (bands at 60 k-points) to 65 s (bands at 320 k-points) on 16 vCPUs (AMD EPYC), summing to 4.2 min.", "BoltzTraP2, band interpolation and Boltzmann transport (18 atoms, 8 bands, 531 irreducible k-points): 5 s on 4 vCPUs (AMD EPYC).", "Together these used 67 vCPU-minutes."]}}